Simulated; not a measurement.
{"formula": "Cs2GeH4", "space_group": "P2_1/m", "property": "band gap", "method": {"name": "HSE06, without phonons or spin–orbit coupling, but for the values that name the coupling", "program": "dft", "known_error": "In our tests on 150 semiconductors to which it gave 1 to 4 eV, HSE06 missed the measured gap by 0.3 eV on average, and was up to about 1 eV too narrow in ionic ones."}, "notes": ["HSE06's band edges were sought on its k-mesh, at points where the ground state's bands lie at or near their edges, and where its own levels pointed to a narrower gap. So a place that symmetry doesn't fix is usually taken from those bands, and is only rough.", "Coordinates of k are in the reciprocal axes of the conventional cell."], "values": {"band_gap_eV": 3.03, "gap_type": "indirect", "valence_top_at": "near k = (0.5, 0.33, −0.5)", "conduction_bottom_at": "near k = (0, 0.45, 0)", "least_direct_gap_eV": 3.07, "least_direct_gap_at": "near k = (0, 0.45, 0)", "band_gap_with_spin_orbit_eV": 3.03}, "structure": {"cell": {"a": 7.68, "b": 4.976, "c": 10.698, "beta": 106.63}, "sites": [["Cs", "2e", 0.2006, 0.25, 0.4021], ["Cs", "2e", 0.7399, 0.25, 0.9562], ["Ge", "2e", 0.656, 0.25, 0.2949], ["H", "2e", 0.1084, 0.25, 0.1283], ["H", "2e", 0.6215, 0.25, 0.4364], ["H", "4f", 0.1951, 0.5197, 0.6631]], "relaxed_in": "r²SCAN+rVV10", "starting_structure": "a calculated one from the Alexandria database"}, "ground_state": {"method": "r²SCAN+rVV10", "program": "dft", "energy_above_hull_meV_per_atom": 74, "band_gap_eV": 2.29, "magnetic_order": "none"}, "notes_on_the_results": {"notes": ["Spin–orbit coupling doesn't change the gap in r²SCAN on this structure, and so is taken not to change HSE06's."]}, "run_times": {"this_property": ["HSE06 single point with band energies (14 atoms, 30 k-points, bands at 8 k-points): 18 s on 16 vCPUs (Intel Xeon).", "r²SCAN single point, 2 runs (14 atoms): 10 s (24 k-points) and 17 s (96 k-points) on 4 vCPUs (Intel Xeon).", "r²SCAN single point with band energies (14 atoms, 24 k-points, bands at 81 k-points): 8 s on 16 vCPUs (Intel Xeon).", "r²SCAN single point with band energies, 2 runs (14 atoms, 24 k-points): 12 s (bands at 10 k-points) and 17 s (bands at 26 k-points) on 4 vCPUs (Intel Xeon).", "r²SCAN+SOC single point with band energies (14 atoms, 24 k-points, with a search for the band edges over many further k-points): 24 s on 16 vCPUs (Intel Xeon).", "Together these used 17 vCPU-minutes.", "Of these, the runs added for a study of the band edges with spin–orbit coupling (methods run: r²SCAN, r²SCAN+SOC) used 12 vCPU-minutes.", "A calculation may also rest on runs that weren't added for it."]}}